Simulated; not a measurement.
{"formula": "CaPd4CuSn2", "space_group": "R-3m", "property": "orbital make-up of the electronic states", "method": {"name": "r²SCAN, with Löwdin's projections of the states", "program": "our DFT code", "known_error": "In our tests on 61 crystals, our DFT code and VASP agreed within 0.05 eV on a centre and 1 point on a share nine times in ten, but another choice of orbitals often changes a share by 10 to 60% of itself, and typically moves a centre by 0.1 eV, or by 0.3 for an early metal's d and 0.7 for a metal's p."}, "notes": ["Our DFT code projects the states on free atoms' orbitals, made orthogonal by Löwdin's method, and our own script averages over energy, so counts and shares are approximate.", "A shell's centre is the mean energy of the middle 80% of its filled states, over all its element's atoms, and its marks are the means around their 10% and 90% points. Its count includes its share of the bonds, so a formally empty shell has one too.", "Energies are from the Fermi level, and states are counted down to −12 eV, or −17 for Sn 5s and Sn 5p. A shell may have gaps between its marks, so its centre is a mean and needn't be a level. Weight in a distant band can pull a mark far out, and the centre too.", "Densities of states are of both spins, and are converged to about 5%, except beside narrow peaks and in dips. Those at the Fermi level are averaged over about 0.1 eV, so beside a steep edge they take in its tail.", "The rest of the states lies in shells that aren't named, such as most elements' outer s, or in no orbital, as between the atoms. Most metals' empty p shells aren't projected on, so their neighbours' counts and shares take in part of that weight.", "The empty d shell of Ca is projected on for the shares, and not for the counts.", "The d shell of Ca is wide enough to take in part of the neighbours' states, so its weight at the Fermi level can be too high.", "These states are calculated without spin–orbit coupling, which would split Sn 5p."], "structure": {"cell": {"a": 4.506, "c": 24.533}, "sites": [["Ca", "3a", 0, 0, 0], ["Pd", "6c", 0, 0, 0.1304], ["Pd", "6c", 0, 0, 0.3979], ["Cu", "3b", 0, 0, 0.5], ["Sn", "6c", 0, 0, 0.2424]], "relaxed_in": "r²SCAN", "starting_structure": "a calculated one from the Alexandria database"}, "values": {"filled_shells": {"Pd 4d": {"electrons_per_atom": 9.5, "centre_eV": -3.24, "lower_mark_eV": -4.8, "upper_mark_eV": -1.7}, "Cu 3d": {"electrons_per_atom": 9.8, "centre_eV": -2.45, "lower_mark_eV": -4.1, "upper_mark_eV": -1.5}, "Sn 5s": {"electrons_per_atom": 1.4, "centre_eV": -8.02, "lower_mark_eV": -9.3, "upper_mark_eV": -2.2}, "Sn 5p": {"electrons_per_atom": 2.9, "centre_eV": -3.45, "lower_mark_eV": -5.6, "upper_mark_eV": -0.5}}, "states_at_the_fermi_level_per_eV_per_atom": 0.42, "mean_states_per_eV_per_atom_in_ranges_from_the_fermi_level": {"−1.5 to 0 eV": 0.48, "−0.3 to 0 eV": 0.4, "0 to 0.3 eV": 0.36, "0 to 1.5 eV": 0.37}, "shares_at_the_fermi_level_percent": {"Pd 4d": 33, "Sn 5p": 33, "Ca 3d": 9, "Cu 3d": 5, "Sn 5s": 5, "the rest": 16}, "states_at_the_fermi_level_per_eV_per_atom_of_its_element": {"Ca 3d": 0.29, "Pd 4d": 0.28, "Cu 3d": 0.17, "Sn 5s": 0.08, "Sn 5p": 0.54}}, "ground_state": {"method": "r²SCAN", "program": "our DFT code", "energy_above_hull_meV_per_atom": 49, "magnetic_order": "none"}, "notes_on_the_results": {"notes": ["Within 1.5 eV of the Fermi level the density of states, per eV and atom and averaged over about 0.1 eV, is highest (0.67) at the lower end of that range. Within 1.5 eV of the Fermi level it is lowest (0.35) at +0.20 eV."]}, "run_times": {"this_property": ["Our DFT code, r²SCAN single point with density of states, 2 runs (8 atoms, 9×9×9 k-mesh, 17×17×17 k-mesh for the density of states): 27 to 29 s each on 16 vCPUs (AMD EPYC).", "Of these, the runs added for the analysis of the shells (methods run: r²SCAN) used 7.7 vCPU-minutes.", "Of these, the runs added for the analysis of the Fermi level (methods run: r²SCAN) used 7.2 vCPU-minutes.", "A calculation may also rest on runs that weren't added for it."]}}